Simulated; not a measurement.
{"formula": "LiNbO2", "space_group": "R3m", "property": "point defect", "of": {"defect": "S on O's site", "site": ["O", "3a", 0, 0, 0.4216]}, "method": {"name": "HSE06 supercell at one k-point, with the atoms held where r²SCAN left them after a search in PBEsol, and corrected for its size", "program": "VASP 6.6.1, with our DFT code for the band gap and the permittivities, and pydefect 0.10.1 for the correction"}, "notes": ["VASP then ran HSE06 on one of the defect's structures and on the perfect cell, with the atoms held. Those are the states that were stable in r²SCAN or might become so, and the hybrid hasn't tested any other charge. The valence-band top is the perfect cell's highest level, moved by r²SCAN's step from its k-point to the true top, and the gap of 2.4 eV is HSE06's by our DFT code.", "An electron that might trap itself beside it wasn't sought. Only the nearest neighbours are listed, so longer bonds may be left out.", "In such a compound of Nb, HSE06's gap may be too wide as well as too narrow, and the levels' depths err with it.", "The remaining notes are on the crystal's structure and ground state.", "The gap in r²SCAN is typically 20 to 30% too narrow, by our tests."], "values": {"host_band_gap_eV": 2.45, "stable_charges": [0], "transition_levels": []}, "structure": {"cell": {"a": 2.896, "c": 15.904}, "sites": [["Li", "3a", 0, 0, 0], ["Nb", "3a", 0, 0, 0.1717], ["O", "3a", 0, 0, 0.4216], ["O", "3a", 0, 0, 0.5889]], "relaxed_in": "r²SCAN", "starting_structure": "a calculated one from the Alexandria database"}, "ground_state": {"method": "r²SCAN", "program": "our DFT code", "energy_above_hull_meV_per_atom": 26, "magnetic_order": "none"}, "notes_on_the_results": {"notes": ["Charges from +2 to −2 were calculated, in a supercell of 80 atoms whose images lie 9.9 Å apart. There, at one mean-value k-point, away from Γ, VASP relaxed 16 defect structures with PBEsol, and then, with r²SCAN, the best at each charge that the defect held. A relaxation stops, often at its first step in the second functional, once it is predicted to gain under 4 meV more in the first or 8 meV in the second, and that gain is counted. One that runs out of steps may have up to 50 meV left. The size correction (after Kumagai and Oba) uses a static permittivity of 8.3 to 18.1 by axis. Of two sites it is on the one that is lowest at a charge of 0, by 0.26 eV in PBEsol. Its other charges were started only there, and on another site its levels may differ.", "The defect is neutral at every Fermi level, with no level found in the gap. No positive state was found to be stable in the gap. No negative state was found to be stable in the gap.", "Counting from the valence-band top, the study from r²SCAN's energies, in the same gap, has no level in the gap.", "At a charge of 0, it has 3 Li at 2.25 Å and 3 Nb at 2.39 Å, where O had 3 Nb at 2.13 Å and 3 Li at 2.18 Å, and lies 0.3 Å off the site.", "The remaining notes are on the crystal's structure and ground state.", "The crystal lies 26 meV per atom above another structure of this formula, a measured one (COD 1008671) in space group P6_3/mmc."], "on_the_method": {"known_error": "This sort of defect wasn't checked systematically, but donors' levels deeper than 0.1 eV were 0.3 eV from measured ones on average, and anion vacancies' 0.5 eV."}}, "run_times": {"this_property": ["Our DFT code, r²SCAN single point (4 atoms, 256 k-points): 6 s on 4 vCPUs (AMD EPYC).", "Our DFT code, HSE06 single point with band energies (4 atoms, 256 k-points, bands at 2 k-points): 16 s on 16 vCPUs (AMD EPYC).", "Our DFT code, r²SCAN single point with band energies (4 atoms, 500 k-points, bands at 4 k-points): 5 s on 4 vCPUs (AMD EPYC).", "Our DFT code, r²SCAN DFPT Γ-point phonons, permittivity and Born charges with their ground state (4 atoms, 400 k-points, further k-points of its own for the field's response): 21 s on 4 vCPUs (AMD EPYC).", "pydefect, finite-size charge corrections, 15 runs: 2 to 3 s each on 4 vCPUs (AMD EPYC), summing to 32 s.", "Its runs, timed or not, include those on the perfect crystal, and the semilocal search for the defect's structures."]}}